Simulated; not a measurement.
{"formula": "Mg3HfNi4", "space_group": "P4/mmm", "property": "orbital make-up of the electronic states", "method": {"name": "r²SCAN, with Löwdin's projections of the states", "program": "our DFT code", "known_error": "In our tests on 61 crystals, our DFT code and VASP agreed within 0.05 eV on a centre and 1 point on a share nine times in ten, but another choice of orbitals often changes a share by 10 to 60% of itself, and typically moves a centre by 0.1 eV, or by 0.3 for an early metal's d and 0.7 for a metal's p."}, "notes": ["Our DFT code projects the states on free atoms' orbitals, made orthogonal by Löwdin's method, and our own script averages over energy, so counts and shares are approximate.", "A shell's centre is the mean energy of the middle 80% of its filled states, over all its element's atoms, and its marks are the means around their 10% and 90% points. Its count includes its share of the bonds, so a formally empty shell has one too.", "Energies are from the Fermi level, and states are counted down to −12 eV, or −17 for Hf 5d. A shell may have gaps between its marks, so its centre is a mean and needn't be a level. Weight in a distant band can pull a mark far out, and the centre too.", "Densities of states are of both spins, and are converged to about 5%, except beside narrow peaks and in dips. Those at the Fermi level are averaged over about 0.1 eV, so beside a steep edge they take in its tail.", "These states are calculated without spin–orbit coupling, which would split Hf 5d."], "caution": "Some of these results are doubtful; see the notes after them.", "structure": {"cell": {"a": 3.1, "c": 12.085}, "sites": [["Mg", "1a", 0, 0, 0], ["Mg", "2g", 0, 0, 0.2443], ["Hf", "1b", 0, 0, 0.5], ["Ni", "2h", 0.5, 0.5, 0.1217], ["Ni", "2h", 0.5, 0.5, 0.378]], "relaxed_in": "r²SCAN", "starting_structure": "a calculated one from the Alexandria database"}, "values": {"filled_shells": {"Hf 5d": {"electrons_per_atom": 3.3, "centre_eV": -2.96, "lower_mark_eV": -4.7, "upper_mark_eV": -0.7}, "Ni 3d": {"electrons_per_atom": 9.0, "centre_eV": -1.93, "lower_mark_eV": -3.0, "upper_mark_eV": -1.0}}, "states_at_the_fermi_level_per_eV_per_atom": 0.42, "mean_states_per_eV_per_atom_in_ranges_from_the_fermi_level": {"−1.5 to 0 eV": 1.11, "−0.3 to 0 eV": 0.54, "0 to 0.3 eV": 0.47, "0 to 1.5 eV": 0.52}, "shares_at_the_fermi_level_percent": {"Ni 3d": 44, "Hf 5d": 16, "the rest": 40}, "states_at_the_fermi_level_per_eV_per_atom_of_its_element": {"Hf 5d": 0.54, "Ni 3d": 0.37}}, "ground_state": {"method": "r²SCAN", "program": "our DFT code", "energy_above_hull_meV_per_atom": 108, "magnetic_order": "antiferromagnetic"}, "notes_on_the_results": {"notes": ["Within 1.5 eV of the Fermi level the density of states, per eV and atom and averaged over about 0.1 eV, is highest (2.59) at −1.40 eV. It stays above half of that from −2.78 to −1.02 eV, which reaches beyond those 1.5 eV. Within 1.5 eV of the Fermi level it is lowest (0.39) at the upper end of that range.", "The rest of the states lies in shells that aren't named, such as most elements' outer s, or in no orbital, as between the atoms. At the Fermi level it is so large that the named shells are a poor description. Most metals' empty p shells aren't projected on, so their neighbours' counts and shares take in part of that weight.", "The remaining notes are on the crystal's structure and ground state.", "DFT often gives a metal weak moments that the real one lacks, so this one's may not be real."]}, "run_times": {"this_property": ["Our DFT code, r²SCAN single point with density of states (16 atoms, 363 k-points, 1,323-point k-mesh for the density of states, spin-polarised): 83 s on 16 vCPUs (Intel Xeon)."]}}